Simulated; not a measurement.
{"formula": "Sc3SnTe2", "space_group": "C2/m", "property": "Bader charges", "method": {"name": "r²SCAN+rVV10, with Bader's analysis of the density", "program": "our DFT code", "known_error": "In our tests on over 100 crystals, our DFT code's and VASP's mean charges of an element differed by 0.01 e in the median, and by about 0.3 e at most, in perchlorates, where our DFT code's match a calculation with all the electrons."}, "notes": ["A Bader charge is not an oxidation state: in a salt it's usually smaller, and in an alloy it also counts how the atoms share the space.", "Our own script averages the atoms' charges, and gives any maximum of the density on a bond between two like atoms of a non-metal or metalloid to those atoms.", "Electrons between the atoms, as in an electride, count as an atom's unless the density has a maximum there.", "The values leave out spin–orbit coupling."], "structure": {"cell": {"a": 7.186, "b": 12.451, "c": 7.206, "beta": 109.43}, "sites": [["Sc", "4i", 0.2636, 0, 0.7626], ["Sc", "8j", 0.2487, 0.3289, 0.7604], ["Sn", "4g", 0, 0.3326, 0], ["Te", "2a", 0, 0, 0], ["Te", "2d", 0, 0.5, 0.5], ["Te", "4h", 0, 0.1639, 0.5]], "relaxed_in": "r²SCAN+rVV10", "starting_structure": "a calculated one from the Alexandria database"}, "values": {"mean_charges_e": {"Sc": 1.54, "Sn": -1.81, "Te": -1.4}, "mean_basin_volumes_Å3": {"Sc": 12.5, "Sn": 38.0, "Te": 38.2}}, "ground_state": {"method": "r²SCAN+rVV10", "program": "our DFT code", "energy_above_hull_meV_per_atom": 27, "magnetic_order": "none"}, "run_times": {"this_property": ["Our DFT code, r²SCAN+rVV10 single point with Bader charges (12 atoms, 288 k-points): 25 s on 16 vCPUs (AMD EPYC)."]}}